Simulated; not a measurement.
{"formula": "Zn2TeSe", "space_group": "P-4m2", "property": "phonon spectrum", "method": {"name": "harmonic phonons by finite displacements in r²SCAN+rVV10", "program": "The DFT code for the forces and phonopy 4.13 for the interpolation, with our own scripts for the force constants and sums", "known_error": "In our tests of r²SCAN on insulators without moments, the highest optical frequency at Γ, without any longitudinal shift, was typically 1.3% from the measured one (91 crystals) and the entropy at 298 K 1.2% (62), with nine in ten within about 6 and 4%, but one soft polar mode was 30% too low."}, "notes": ["The force constants are from frozen waves at 10 distinct wavevectors, on a superlattice that is at least 16 Å across.", "The LO–TO splitting is from Born charges and ε∞ found by perturbation theory with r²SCAN.", "The optical frequencies at Γ are without the shift of the longitudinal modes.", "The sums over the modes are given whether or not the crystal survives to each temperature, and leave out anharmonicity and thermal expansion.", "An instability between the calculated wavevectors could be missed, as could a weak one to a uniform strain.", "The Debye temperature is that of a Debye spectrum with the same mean frequency, and can lie far from the usual one, which rests on the sound waves.", "The dispersion's lines are in the reciprocal axes of the conventional cell, and run from Γ up to the wave that doubles the primitive cell. A point with * is interpolated, which is least sure for the lowest branches, and can make a real mode imaginary. At ζ = 0 the longitudinal modes have their shift for that direction.", "The values leave out spin–orbit coupling.", "The remaining notes are on the crystal's structure and ground state.", "The gap in r²SCAN+rVV10 is typically 20 to 30% too narrow, by our tests.", "With spin–orbit coupling a gap in r²SCAN+rVV10 is usually too narrow, so it needn't be nearer the real one than the gap without."], "caution": "The crystal's structure or ground state is in some doubt; see the notes after the results.", "values": {"has_imaginary_modes": false, "highest_frequency_cm-1": 229, "optical_frequencies_at_gamma_cm-1": [61, 61, 168, 190, 190, 191, 196, 196, 196], "highest_longitudinal_frequency_at_gamma_cm-1": 229, "frequencies_at_zone_boundary_cm-1": {"R": [44, 45, 49, 50, 150, 162, 189, 191, 193, 195, 196, 199], "Z": [49, 49, 59, 59, 96, 112, 187, 187, 196, 196, 211, 226], "X": [50, 59, 77, 79, 126, 134, 188, 188, 188, 194, 209, 211], "M": [60, 61, 62, 62, 170, 170, 187, 189, 194, 194, 196, 199], "A": [75, 75, 81, 86, 157, 157, 168, 176, 190, 200, 204, 204]}, "dispersion_cm-1": {"(ζ, 0, 0)": {"ζ = 0": [0, 0, 0, 61, 61, 168, 190, 191, 193, 195, 196, 229], "ζ = 1/8*": [16, 26, 43, 62, 69, 164, 186, 190, 193, 195, 199, 227], "ζ = 1/4*": [31, 50, 62, 77, 83, 157, 179, 190, 193, 195, 204, 221], "ζ = 3/8*": [44, 61, 68, 82, 108, 147, 181, 189, 193, 194, 207, 214], "ζ = 1/2": [50, 59, 77, 79, 126, 134, 188, 188, 188, 194, 209, 211]}, "(ζ, ζ, 0)": {"ζ = 0": [0, 0, 0, 61, 61, 168, 190, 191, 193, 195, 196, 229], "ζ = 1/8*": [32, 32, 55, 68, 73, 161, 182, 190, 193, 194, 202, 226], "ζ = 1/4": [53, 54, 75, 82, 106, 156, 173, 189, 191, 194, 207, 220], "ζ = 3/8*": [60, 62, 68, 73, 145, 162, 181, 189, 193, 194, 203, 209], "ζ = 1/2": [60, 61, 62, 62, 170, 170, 187, 189, 194, 194, 196, 199]}, "(0, 0, ζ)": {"ζ = 0": [0, 0, 0, 61, 61, 169, 190, 190, 191, 196, 196, 229], "ζ = 1/8*": [14, 14, 27, 62, 62, 161, 190, 190, 195, 195, 196, 228], "ζ = 1/4*": [29, 29, 54, 63, 63, 145, 189, 189, 195, 195, 204, 227], "ζ = 3/8*": [42, 42, 61, 61, 79, 127, 187, 187, 196, 196, 209, 226], "ζ = 1/2": [49, 49, 59, 59, 96, 112, 187, 187, 196, 196, 211, 226]}}, "density_of_states": {"bin_width_cm-1": 20, "percent_of_modes": [0, 2, 11, 18, 3, 2, 4, 8, 2, 32, 15, 1]}, "mean_frequency_cm-1": 141, "mean_frequency_by_element_cm-1": {"Zn": 143, "Te": 122, "Se": 154}, "debye_temperature_of_the_mean_frequency_K": 270, "widest_gap_cm-1": 0, "zero_point_energy_meV_per_atom": 26.2, "vibrational_free_energy_meV_per_atom": {"50 K": 25, "100 K": 20, "200 K": -4, "298 K": -38, "600 K": -188, "1000 K": -446}, "vibrational_entropy_J_per_K_mol_atoms": {"50 K": 5.7, "100 K": 15.0, "200 K": 29.1, "298 K": 38.4, "600 K": 55.5, "1000 K": 68.1}, "isochoric_heat_capacity_J_per_K_mol_atoms": {"50 K": 9.3, "100 K": 17.5, "200 K": 22.6, "298 K": 23.8, "600 K": 24.7, "1000 K": 24.8}, "isochoric_specific_heat_at_298_K_J_per_g_K": 0.283, "mean_on_site_force_constant_N_per_m": {"Zn": 94, "Te": 140, "Se": 127}, "rms_displacement_along_one_axis_at_298_K_Å": {"Zn": 0.119, "Te": 0.102, "Se": 0.102}, "rms_displacement_along_one_axis_at_0_K_Å": {"Zn": 0.049, "Te": 0.039, "Se": 0.043}, "rms_displacement_by_axis_at_298_K_Å": {"Zn": {"c": 0.119, "perpendicular to c": 0.12}, "Te": {"c": 0.101, "perpendicular to c": 0.102}, "Se": {"c": 0.103, "perpendicular to c": 0.101}}}, "structure": {"cell": {"a": 4.152, "c": 5.847}, "sites": [["Zn", "2g", 0, 0.5, 0.2686], ["Te", "1a", 0, 0, 0], ["Se", "1c", 0.5, 0.5, 0.5]], "relaxed_in": "r²SCAN+rVV10", "starting_structure": "an ordered model of a disordered alloy, made by putting other elements into a structure from the Materials Project or the Crystallography Open Database and relaxing it with the learned potential PET-OMat"}, "ground_state": {"method": "r²SCAN+rVV10", "program": "dft", "energy_above_hull_meV_per_atom": 25, "magnetic_order": "none"}, "notes_on_the_results": {"notes": ["The zone's boundary is listed only where a wave doubles the cell. The softest mode there has 64% of its kinetic energy on Te and 36% on Zn, and moves the atoms mostly perpendicular to c.", "The spectrum has no gap wider than 6 cm⁻¹.", "The remaining notes are on the crystal's structure and ground state.", "Another structure of this formula, one from Alexandria in space group I-42d, lies 11 meV per atom below the crystal."]}, "run_times": {"this_property": ["r²SCAN+rVV10 single point, 21 runs: from 8 s (4 atoms, 256 k-points) to 34 s (8 atoms, 128 k-points) on 4 vCPUs (AMD EPYC), summing to 8.9 min.", "r²SCAN+rVV10 single point, 21 runs (16 atoms, 64 k-points): 12 to 22 s each on 16 vCPUs (AMD EPYC), summing to 6.0 min.", "r²SCAN DFPT permittivity and Born charges with their ground state (4 atoms, 216 k-points, 1,000-point k-mesh for the density and further k-points of its own for the field's response): 64 s on 4 vCPUs (AMD EPYC).", "phonopy, phonon spectrum and thermal properties from given force constants (4 atoms): 2 s on 4 vCPUs (Intel Xeon).", "phonopy, phonon density of states from given force constants (4 atoms): 1 s on 4 vCPUs (Intel Xeon).", "phonopy, phonon dispersion from given force constants (4 atoms): 1 s on 4 vCPUs (Intel Xeon).", "Together these used 2.3 vCPU-hours."]}}